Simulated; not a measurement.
{"formula": "TlHoCoCl6", "space_group": "P312", "property": "refractive index and optical absorption", "method": {"name": "r²SCAN+U+rVV10 by independent particles, moved to HSE06's gap, without excitons, local fields, phonons or spin–orbit coupling", "program": "our DFT code", "known_error": "We have no test on magnets or with 4f electrons held in the core, and in our tests on 54 other crystals with direct gaps over 1.2 eV, it missed the refractive index measured below the gap by 3% on average."}, "notes": ["In a magnet one shift for all transitions is crude, and those within an ion's own shell, which colour many such crystals, are missing. If p, d or f levels of Tl form a band edge, spin–orbit coupling mixes them, which can brighten a weak or forbidden transition, though not one that parity forbids, and can shrink the spread between polarisations. The 4f electrons of Ho are held in the core, so every transition from or to them is missing, and the real crystal can absorb light below these onsets.", "The onsets share the error of HSE06's gap. In our tests on 44 magnetic insulators of 3d metals, HSE06 missed the measured gap, mostly an edge of absorption, by 0.7 eV on average, and was usually too wide.", "The remaining notes are on the crystal's structure and ground state.", "Ho is calculated as trivalent, with its 4f electrons held in the core, so their moment and levels are left out. Its PAW file is pslibrary's, regenerated with an added f projector that was set by agreement with VASP.", "VASP's runs for spin–orbit coupling didn't start from the ground state's filling of the orbitals, and with a U they may have ended in others.", "In our tests on five chlorides and bromides, the gap in r²SCAN with a U was up to 1.5 eV too narrow.", "The ground state's values with spin–orbit coupling are our DFT code's without it, plus the changes that VASP finds in r²SCAN+U, since our DFT code can't add it with our PAW files that hold 4f electrons in the core.", "r²SCAN+U+rVV10 can choose the wrong magnetic order, or give one to a crystal that really has none."], "caution": "Some of these results are doubtful; see the notes after them.", "values": {"refractive_index_at_long_wavelengths": 1.8, "electronic_permittivity": 3.24, "refractive_index_at_589_nm": 1.84, "refractive_index_at_589_nm_by_polarisation": {"across c": 1.83, "along c": 1.84}, "birefringence_at_long_wavelengths": 0.004, "birefringence_at_589_nm": 0.005, "abbe_number": 31, "onset_of_direct_absorption_at_1_per_μm_eV": 4.6, "onset_above_band_gap_eV": 0.76, "onset_of_direct_absorption_at_10_per_μm_eV": 5.7, "direct_absorption_at_589_nm_per_μm": 0, "efficiency_of_an_ideal_solar_cell_0.5_μm_thick_by_direct_absorption_percent": 0.0}, "structure": {"cell": {"a": 6.59, "c": 6.901}, "sites": [["Tl", "1a", 0, 0, 0], ["Ho", "1d", "1/3", "2/3", 0.5], ["Co", "1f", "2/3", "1/3", 0.5], ["Cl", "6l", 0.3756, 0.018, 0.2918]], "relaxed_in": "r²SCAN+U+rVV10 (U = 2.3 eV on Co)", "starting_structure": "a calculated one from the Alexandria database"}, "ground_state": {"method": "r²SCAN+U+rVV10", "program": "our DFT code", "energy_above_hull_meV_per_atom": 45, "magnetic_order_without_4f_moments": "antiferromagnetic", "kind_of_order_is_decided_in_this_method": false}, "notes_on_the_results": {"notes": ["Every transition is moved up by 0.93 eV, which makes the least direct gap 3.85 eV, as in HSE06. That is also its band gap, to within 0.02 eV.", "The transition across r²SCAN+U+rVV10's least direct gap is weak: its Kane energy 2|p|²/m is 0.03 eV, as a mean over polarisations (0.04 across c and 0.00 along c). The first transition at that point whose mean Kane energy is 1 eV or more lies 1.99 eV higher.", "Direct absorption that is under 1 per μm, but can still matter in a thick piece, begins at the least direct gap of 3.85 eV.", "Some polarisation reaches 1 per μm at 4.05 eV, but from 4.25 to 4.59 eV none does, and only at 4.62 eV do they all. By axis, it is first reached at 4.62 eV across c and 4.06 eV along c. In between, the strongest absorption falls back to 0.15 per μm, at 4.41 eV.", "Up to 11 eV, the mean ε₂, smoothed by 0.1 eV, has peaks of 0.50 at 4.9 eV, 2.5 at 6.2 eV and 5.5 at 7.5 eV.", "The order of its spins splits polarisations that the given structure makes alike, so the spread of the onsets is unsure, and the birefringence may owe something to that order.", "A weaker band lies below the main absorption, and the onset at 1 per μm may be either's.", "The remaining notes are on the crystal's structure and ground state.", "The magnetic order is undecided, since the lowest states are too close to rank with confidence.", "The gap depends on the order: in r²SCAN+U+rVV10 and on the same k-points, another state, with a net moment of 3.0 μB per formula unit, has a gap that is 0.11 eV narrower."]}, "run_times": {"this_property": ["Our DFT code, HSE06 single point with band energies (18 atoms, 18 k-points, bands at 6 k-points, spin-polarised): 10 min on 16 vCPUs (Intel Xeon).", "Our DFT code, r²SCAN+U+rVV10 single point with independent-particle optics (18 atoms, 96 k-points, 195 bands, k·p interpolation between the k-points, spin-polarised): 3.9 min on 16 vCPUs (Intel Xeon).", "Our DFT code, r²SCAN+U+rVV10 single point with independent-particle optics (18 atoms, 96 k-points, 1 k-point for the optics, 59 empty bands, spin-polarised): 55 s on 16 vCPUs (AMD EPYC).", "Together these used 4.1 vCPU-hours."]}}